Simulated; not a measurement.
{"formula": "HfTiW4", "space_group": "F-43m", "property": "relaxed structure and formation energy", "method": {"name": "r²SCAN", "program": "our DFT code", "known_error": "On alloys and other crystals with few anions or none in our tests, it missed measured formation enthalpies by 0.05 eV per atom and volumes by 1.5% on average. Its competing phases and elements may have used any of our builds. Put on one zero, their energies agreed within 0.13 meV per atom in nine of ten, but about one magnetic run in fifty ended in another state."}, "notes": ["A learned potential took the relaxation's first steps, and DFT finished it. No distortion of lower symmetry was looked for, except any that an order of spins or orbitals brings, so the crystal may be unstable against one.", "The values with spin–orbit coupling rest on a further run, with no atom moved. All the others leave it out. In our tests on six compounds, our DFT code and VASP differed by 0.01 eV per atom on average in the coupling's effect on the formation energy.", "The hull is built from a list of measured and predicted phases of these elements, in the same method. Most of those were relaxed by a learned potential and then loosely by DFT, which in a few left the potential's cell as it was.", "In our tests the cohesive energies of 22 transition metals missed by 0.4 eV per atom on average, and a compound carries its elements' errors in proportion.", "The states at the Fermi level are averaged over about 0.1 eV.", "The formation energy is relative to hcp Hf, ω-Ti (lower in r²SCAN than its usual form) and bcc W.", "Our list of phases has no other structure of this formula, so none was compared.", "The relaxed crystal is itself among the listed phases, one from the Materials Project."], "structure": {"cell": {"a": 7.516}, "sites": [["Hf", "4a", 0, 0, 0], ["Ti", "4c", 0.25, 0.25, 0.25], ["W", "16e", 0.6249, 0.6249, 0.6249]], "relaxed_in": "r²SCAN", "before_relaxation": {"source": "a calculated one from the Materials Project", "space_group": "F-43m", "cell": {"a": 7.562}, "sites": [["Hf", "4a", 0, 0, 0], ["Ti", "4c", 0.25, 0.25, 0.25], ["W", "16e", 0.625, 0.625, 0.625]]}}, "values": {"formation_energy_eV_per_atom": -0.057, "energy_above_hull_meV_per_atom": 61, "cohesive_energy_eV_per_atom": 7.21, "band_gap_eV": 0.0, "states_at_fermi_level_per_eV_per_atom": 0.36, "unenhanced_sommerfeld_coefficient_mJ_per_K2_per_mol_of_atoms": 0.85, "density_g_per_cm3": 15.04, "volume_Å3_per_atom": 17.69, "magnetic_order": "none", "formation_energy_with_spin_orbit_eV_per_atom": -0.043, "band_gap_with_spin_orbit_eV": 0.0, "states_at_fermi_level_with_spin_orbit_per_eV_per_atom": 0.39, "dimensions_of_bonding": 3, "is_polar": false, "nearest_neighbours_Å": {"W–W": 2.66, "Hf–W": 3.12, "Ti–W": 3.12}, "neighbours": {"Hf": "12 W at 3.12 Å and 4 Ti at 3.25 Å", "Ti": "12 W at 3.12 Å and 4 Hf at 3.25 Å", "W": "6 W at 2.66 Å, 3 Ti at 3.12 Å and 3 Hf at 3.12 Å [icosahedron]"}, "lowest_mixture_of_other_formulas": [{"formula": "HfW2", "space_group": "Fd-3m", "share_of_atoms": 0.5, "formation_energy_eV_per_atom": -0.166, "structure_is_from": "the Materials Project"}, {"formula": "TiW4", "space_group": "R-3m", "share_of_atoms": 0.417, "formation_energy_eV_per_atom": -0.085, "structure_is_from": "our own calculations"}, {"formula": "Ti", "share_of_atoms": 0.083}], "energy_above_that_mixture_meV_per_atom": 61}, "notes_on_the_results": {"notes": ["No lower state came from starting with parallel or opposed spins."]}, "run_times": {"relaxation_and_ground_state": ["The learned potential PET-MAD, first guess at the structure, which DFT may not use (6 atoms): 10 s on 4 vCPUs (Intel Xeon).", "Our DFT code, r²SCAN single point, 10 runs: from 3 s (6 atoms, 432 k-points, light settings) to 47 s (12 atoms, 256 k-points, spin-polarised, light settings) on 4 vCPUs, summing to 2.1 min.", "Our DFT code, r²SCAN relaxation (6 atoms, 7×7×7 k-mesh, 4 steps): 20 s on 4 vCPUs (Intel Xeon).", "Our DFT code, r²SCAN single point with band energies (6 atoms, 432 k-points, bands at 83 k-points): 10 s on 4 vCPUs (Intel Xeon 6975P-C).", "Our DFT code, r²SCAN single point with density of states (6 atoms, 6×6×6 k-mesh, 12×12×12 k-mesh for the density of states): 11 s on 4 vCPUs (Intel Xeon 6975P-C).", "Our DFT code, r²SCAN+SOC single point with density of states (6 atoms, 6×6×6 k-mesh, 12×12×12 k-mesh for the density of states): 68 s on 4 vCPUs (Intel Xeon Platinum 8259CL).", "Together these used 16 vCPU-minutes."]}}